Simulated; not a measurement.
{"formula": "Ag6Au12Sb", "space_group": "R-3", "property": "relaxed structure and formation energy", "method": {"name": "r²SCAN", "program": "our DFT code", "known_error": "On alloys and other crystals with few anions or none in our tests, it missed measured formation enthalpies by 0.05 eV per atom and volumes by 1.5% on average."}, "notes": ["A learned potential took the relaxation's first steps, and DFT finished it. No distortion of lower symmetry was looked for, except any that an order of spins or orbitals brings, so the crystal may be unstable against one.", "The values with spin–orbit coupling rest on a further run, with no atom moved. All the others leave it out. In our tests on six compounds, our DFT code and VASP differed by 0.01 eV per atom on average in the coupling's effect on the formation energy.", "The hull is built from a list of measured and predicted phases of these elements, in the same method. Most of those were relaxed by a learned potential and then loosely by DFT, which in a few left the potential's cell as it was.", "In our tests the cohesive energies of 22 transition metals missed by 0.4 eV per atom on average, and a compound carries its elements' errors in proportion.", "The states at the Fermi level are averaged over about 0.1 eV.", "A label such as Au1 counts that element's sites, in the structure's order.", "The formation energy is relative to fcc Ag, fcc Au and rhombohedral Sb.", "Our list of phases has no other structure of this formula, so none was compared."], "values": {"formation_energy_eV_per_atom": 0.038, "energy_above_hull_meV_per_atom": 104, "cohesive_energy_eV_per_atom": 3.16, "band_gap_eV": 0.0, "states_at_fermi_level_per_eV_per_atom": 0.28, "unenhanced_sommerfeld_coefficient_mJ_per_K2_per_mol_of_atoms": 0.66, "density_g_per_cm3": 14.83, "volume_Å3_per_atom": 18.46, "magnetic_order": "none", "formation_energy_with_spin_orbit_eV_per_atom": 0.049, "band_gap_with_spin_orbit_eV": 0.0, "states_at_fermi_level_with_spin_orbit_per_eV_per_atom": 0.29, "dimensions_of_bonding": 3, "is_polar": false, "nearest_neighbours_Å": {"Au–Au": 2.77, "Ag–Au": 2.78, "Au–Sb": 2.87}, "neighbours": {"Ag": "9 Au at 2.78 to 3.28 Å, 1 Sb at 2.90 Å and 2 Ag at 2.98 Å [distorted icosahedron]", "Au1": "5 Au at 2.77 to 3.09 Å, 5 Ag at 2.84 to 3.28 Å and 1 Sb at 2.87 Å", "Au2": "7 Au at 2.77 to 3.32 Å and 4 Ag (1 at 2.78, 2 at 2.85 and 1 at 2.90 Å)", "Sb": "6 Au at 2.87 Å and 6 Ag at 2.90 Å [icosahedron]"}, "lowest_mixture_of_other_formulas": [{"formula": "Ag2Au3", "space_group": "P4/m", "share_of_atoms": 0.57, "formation_energy_eV_per_atom": -0.071, "structure_is_from": "OQMD"}, {"formula": "AgAu3", "space_group": "Pm-3m", "share_of_atoms": 0.351, "formation_energy_eV_per_atom": -0.06, "structure_is_from": "the Materials Project"}, {"formula": "AuSb2", "space_group": "Pa-3", "share_of_atoms": 0.079, "formation_energy_eV_per_atom": -0.059, "structure_is_from": "the Materials Project"}], "energy_above_that_mixture_meV_per_atom": 104}, "structure": {"cell": {"a": 10.087, "c": 11.942}, "sites": [["Ag", "18f", 0.0171, 0.4297, 0.7], ["Au", "18f", 0.0278, 0.184, 0.8083], ["Au", "18f", 0.0622, 0.8489, 0.4139], ["Sb", "3a", 0, 0, 0]], "relaxed_in": "r²SCAN", "before_relaxation": {"source": "a calculated one from the Alexandria database", "space_group": "R-3", "cell": {"a": 10.188, "c": 12.041}, "sites": [["Ag", "18f", 0.0195, 0.4308, 0.7026], ["Au", "18f", 0.0328, 0.1853, 0.8086], ["Au", "18f", 0.0621, 0.8502, 0.4129], ["Sb", "3a", 0, 0, 0]]}}, "notes_on_the_results": {"notes": ["No lower state came from starting with parallel spins."]}, "run_times": {"relaxation_and_ground_state": ["The learned potential PET-MAD, first guess at the structure, which DFT may not use (19 atoms): 10 s on 4 vCPUs (AMD EPYC).", "Our DFT code, r²SCAN single point, 2 runs (19 atoms): 20 s (108 k-points, light settings) and 63 s (32 k-points, spin-polarised) on 4 vCPUs (Intel Xeon).", "Our DFT code, r²SCAN single point, 3 runs (19 atoms): from 17 s to 26 s (both of those: 108 k-points, spin-polarised, light settings) on 16 vCPUs (Intel Xeon), summing to 68 s.", "Our DFT code, r²SCAN relaxation (19 atoms, 112 k-points, 7 steps): 78 s on 16 vCPUs (Intel Xeon).", "Our DFT code, r²SCAN single point with band energies (19 atoms, 128 k-points, bands at 112 k-points): 42 s on 16 vCPUs (Intel Xeon).", "Our DFT code, r²SCAN single point with density of states (19 atoms, 54 k-points, 432-point k-mesh for the density of states): 20 s on 16 vCPUs (Intel Xeon).", "Our DFT code, r²SCAN+SOC single point with density of states (19 atoms, 54 k-points, 432-point k-mesh for the density of states): 11 min on 16 vCPUs (Intel Xeon).", "Together these used 3.9 vCPU-hours."]}}